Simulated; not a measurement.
{"formula": "Li4MgPt2Al", "space_group": "P-4m2", "property": "optical response and colour of a metal", "method": {"name": "r²SCAN", "program": "dft", "known_error": "In our tests on 21 metals, its reflectance near 633 nm missed the measured one by 4 percentage points in the median, but by 19 to 28 in copper, TiN and AuAl₂, and in an earlier test by 38 in VN."}, "notes": ["The spectrum is that of independent particles, without local fields or spin–orbit coupling. The free electrons' damping isn't calculated, but taken as 0.1 eV. The transitions between bands are smeared by 0.1 eV, and their lifetimes, which would smooth peaks and dips, are left out.", "A reflectance is a flat surface's at normal incidence, and the colour is that of its mirror reflection in daylight. They and ε are means over polarisations. The film is free-standing and has that mean ε, and the sunlight is AM1.5G. The sphere is far smaller than the wavelength, and a value for a range is a mean over photon energy.", "The lowest plasmon is taken as the first energy at which ε₁ rises through zero with an ε₂ under 2, or under 5 if that zero is sharp. The strongest peak of energy loss can lie far higher."], "structure": {"cell": {"a": 4.305, "c": 6.212}, "sites": [["Li", "1a", 0, 0, 0], ["Li", "1c", 0.5, 0.5, 0.5], ["Li", "2g", 0, 0.5, 0.2604], ["Mg", "1b", 0.5, 0.5, 0], ["Pt", "2g", 0, 0.5, 0.7276], ["Al", "1d", 0, 0, 0.5]], "relaxed_in": "r²SCAN", "starting_structure": "a calculated one from the Open Quantum Materials Database"}, "values": {"unscreened_plasma_energy_of_free_electrons_eV": 5.66, "least_unscreened_plasma_energy_over_polarisations_eV": 5.07, "polarisation_of_plasmon_and_onset": "across c", "lowest_plasmon_eV": 7.43, "interband_onset_eV": null, "reflectance_percent": {"450 nm": 59, "550 nm": 77, "633 nm": 78, "650 nm": 78}, "permittivity_at_633_nm": {"ε1": -16, "ε2": 11}, "interband_ε2": {"0.5 eV": 111, "0.75 eV": 68, "1 eV": 38, "1.25 eV": 29, "1.5 eV": 17, "2 eV": 10, "3 eV": 6.0, "5 eV": 4.9}, "plasmonic_quality_−ε1/ε2_at_633_nm": 1.4, "colour_CIELAB": {"L*": 90, "a*": -3, "b*": 13, "C*": 13}, "sunlight_absorbed_by_an_opaque_piece_percent": 24, "daylight_through_a_10_nm_film_percent": 39, "width_of_hyperbolic_range_eV": 0.0, "absorption_of_a_small_sphere_in_water_um2_per_um3": {"400 to 700 nm": 29, "700 to 1350 nm": 3.0}, "mean_interband_ε2_from_800_to_2500_nm": 48}, "ground_state": {"method": "r²SCAN", "program": "dft", "energy_above_hull_meV_per_atom": 1, "magnetic_order": "none"}, "notes_on_the_results": {"notes": ["The free electrons' plasma energy is 5.66 eV (5.9 across c and 5.1 along c). The plasmon is given for light polarised across c, where the crystal conducts best. With the transitions between bands, the lowest plasmon lies at 7.43 eV, where that polarisation's ε₁ rises through zero and ε₂, with the free electrons' part, is 1.5. By axis, the lowest plasmons are: 7.43 eV across c and 7.49 eV along c.", "Up to 8 eV, the mean ε₂ of the transitions between bands has local peaks of 112 at 0.5 eV, 6.2 at 3.2 eV and 4.9 at 5.0 eV. For light polarised across c, the ε₂ of the transitions between bands is already over 1 at 0.3 eV, the lowest energy that is looked at, so no onset is given. A clear window, in which it stays under 1 just above the plasmon, is looked for only where the plasmon lies under 5 eV.", "At 633 nm, depending on the polarisation, it reflects 80% across c and 72% along c, a contrast of 8 points.", "Between 0.5 and 5 eV, a small sphere of it in water absorbs with its most prominent peak at 4.40 eV, where its cross-section for each volume is 102 μm² per μm³ and ε is −1.9 + 3.9i. The sphere's plasmon needs ε₁ near −3.5 and a small ε₂.", "From 7.44 eV to 7.49 eV, ε₁ is negative for one polarisation and positive for another. But to count as hyperbolic it has to be larger in size than ε₂ in both, and no such range is 0.05 eV wide. Within that stretch it comes nearest at 7.47 eV, where ε is 0.11 + 1.5i across c and −0.07 + 1.3i along c."]}, "run_times": {"this_property": ["r²SCAN single point with independent-particle optics (8 atoms, 490 k-points, 245-point k-mesh for the optics, 80 bands, k·p interpolation between the k-points): 21 s on 4 vCPUs (AMD EPYC)."]}}